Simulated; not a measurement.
{"formula": "HoCr2Al20", "space_group": "Fd-3m", "property": "Bader charges", "method": {"name": "r²SCAN, with Bader's analysis of the density", "program": "our DFT code", "known_error": "In our tests on ten compounds of lanthanides with 4f in the core, our DFT code's charge on the lanthanide was 0.03 to 0.08 e higher than VASP's, and no other element's differed by more."}, "notes": ["Sites are numbered by element in the order of the structure's list, and are given only where an element's atoms differ by 0.05 e or more.", "A Bader charge is not an oxidation state: in a salt it's usually smaller, and in an alloy it also counts how the atoms share the space.", "Our own script averages the atoms' charges, and gives any maximum of the density on a bond between two like atoms of a non-metal or metalloid to those atoms.", "Electrons between the atoms, as in an electride, count as an atom's unless the density has a maximum there.", "The remaining notes are on the crystal's structure and ground state.", "Ho is calculated as trivalent, with its 4f electrons held in the core, so their moment and levels are left out. Its PAW file is pslibrary's, regenerated with an added f projector that was set by agreement with VASP.", "r²SCAN puts the magnetic metals Cr, Fe and Co too low in energy beside many of their compounds, so one that has been made can seem unstable, most of all where that element is among its competing phases.", "r²SCAN can give a metal moments that are too large, or that the real one lacks, and can choose the wrong order."], "values": {"mean_charges_e": {"Ho": 1.35, "Cr": -1.62, "Al": 0.09}, "charges_of_unlike_sites_e": {"Al1": -0.01, "Al2": 0.26, "Al3": 0.03}, "mean_basin_volumes_Å3": {"Ho": 16.7, "Cr": 19.1, "Al": 15.7}}, "structure": {"origin_choice": 2, "cell": {"a": 14.336}, "sites": [["Ho", "8a", 0.125, 0.125, 0.125], ["Cr", "16d", 0.5, 0.5, 0.5], ["Al", "16c", 0, 0, 0], ["Al", "48f", 0.4883, 0.125, 0.125], ["Al", "96g", 0.0585, 0.0585, 0.3261]], "relaxed_in": "r²SCAN", "starting_structure": "a calculated one from the Open Quantum Materials Database"}, "ground_state": {"method": "r²SCAN", "program": "our DFT code", "energy_above_hull_meV_per_atom": 9, "magnetic_order_without_4f_moments": "ferromagnetic"}, "run_times": {"this_property": ["Our DFT code, r²SCAN single point with Bader charges (46 atoms, 5×5×5 k-mesh, spin-polarised): 3.4 min on 16 vCPUs (AMD EPYC)."]}}